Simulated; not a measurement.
{"formula": "Y5Mg5Fe4Al12Si6", "space_group": "P4/mmm", "property": "relaxed structure and formation energy", "method": {"name": "r²SCAN", "program": "dft", "known_error": "On magnetic metals in our tests, it missed measured formation enthalpies by 0.08 eV per atom and volumes by 2% on average. Its competing phases and elements may have used any of our builds. Put on one zero, their energies agreed within 0.13 meV per atom in nine of ten, but about one magnetic run in fifty ended in another state."}, "notes": ["A learned potential took the relaxation's first steps, and DFT finished it. No distortion of lower symmetry was looked for, except any that an order of spins or orbitals brings, so the crystal may be unstable against one.", "The hull is built from a list of measured and predicted phases of these elements, in the same method. Most of those were relaxed by a learned potential and then loosely by DFT, which in a few left the potential's cell as it was.", "In our tests the cohesive energies of 22 transition metals missed by 0.4 eV per atom on average, and a compound carries its elements' errors in proportion.", "The states at the Fermi level are averaged over about 0.1 eV.", "A label such as Y1 counts that element's sites, in the structure's order.", "Our list of phases has no other structure of this formula, so none was compared.", "r²SCAN puts the magnetic metals Cr, Fe and Co too low in energy beside many of their compounds, so one that has been made can seem unstable, most of all where that element is among its competing phases. In our tests, the formation energies of CoSb, Co₂P, Zr₂Co, HfCo₂, FeGe, FeSi and Cr₃Si lay about 0.1 to 0.2 eV per atom above measured ones, but those of Pt's alloys with Cr or Fe (CrPt₃, FePt, FePt₃ and Fe₃Pt) lay about as far below.", "r²SCAN can give a metal moments that are too large, or that the real one lacks, and can choose the wrong order."], "structure": {"cell": {"a": 11.879, "c": 3.982}, "sites": [["Y", "1a", 0, 0, 0], ["Y", "4n", 0.2528, 0.5, 0], ["Mg", "1d", 0.5, 0.5, 0.5], ["Mg", "4j", 0.2027, 0.2027, 0], ["Fe", "4l", 0.3066, 0, 0], ["Al", "4k", 0.331, 0.331, 0.5], ["Al", "8q", 0.1127, 0.3731, 0.5], ["Si", "2f", 0, 0.5, 0], ["Si", "4m", 0.1914, 0, 0.5]], "relaxed_in": "r²SCAN", "before_relaxation": {"source": "a calculated one from the Alexandria database", "space_group": "P4/mmm", "cell": {"a": 11.878, "c": 3.994}, "sites": [["Y", "1a", 0, 0, 0], ["Y", "4n", 0.2533, 0.5, 0], ["Mg", "1d", 0.5, 0.5, 0.5], ["Mg", "4j", 0.2019, 0.2019, 0], ["Fe", "4l", 0.3057, 0, 0], ["Al", "4k", 0.3313, 0.3313, 0.5], ["Al", "8q", 0.1127, 0.3733, 0.5], ["Si", "2f", 0, 0.5, 0], ["Si", "4m", 0.1895, 0, 0.5]]}}, "values": {"formation_energy_eV_per_atom": -0.322, "energy_above_hull_meV_per_atom": 126, "cohesive_energy_eV_per_atom": 4.04, "band_gap_eV": 0.0, "states_at_fermi_level_per_eV_per_atom": 0.33, "unenhanced_sommerfeld_coefficient_mJ_per_K2_per_mol_of_atoms": 0.78, "density_g_per_cm3": 3.79, "volume_Å3_per_atom": 17.56, "magnetic_order": "antiferromagnetic", "kind_of_order_is_decided_in_this_method": true, "net_moment_μB_per_formula_unit": 0.0, "dimensions_of_bonding": 3, "is_polar": false, "nearest_neighbours_Å": {"Fe–Si": 2.3, "Fe–Al": 2.53, "Al–Al": 2.64, "Mg–Fe": 2.71, "Mg–Al": 2.84, "Y–Al": 2.98, "Y–Si": 3.0}, "neighbours": {"Y1": "8 Si at 3.02 Å and 4 Mg at 3.41 Å", "Y2": "8 Al (4 at 2.98 and 4 at 3.00 Å), 1 Si at 3.00 Å and 4 Mg (2 at 3.55 and 2 at 3.58 Å)", "Mg1": "4 Al at 2.84 Å and 8 Y at 3.55 Å", "Mg2": "2 Fe at 2.71 Å, 6 Al (2 at 2.93 and 4 at 3.03 Å), 4 Si at 3.13 Å and 1 Y at 3.41 Å", "Fe": "3 Si (1 at 2.30 and 2 at 2.42 Å), 4 Al at 2.53 Å and 2 Mg at 2.71 Å", "Al1": "2 Al at 2.64 Å, 3 Mg (1 at 2.84 and 2 at 2.93 Å) and 4 Y at 2.98 Å", "Al2": "2 Fe at 2.53 Å, 3 Si (1 at 2.54 and 2 at 2.83 Å), 3 Al (1 at 2.64, 1 at 2.68 and 1 at 3.02 Å), 2 Y at 3.00 Å and 2 Mg at 3.03 Å", "Si1": "2 Fe at 2.30 Å (180° apart), 8 Al at 2.83 Å and 2 Y at 3.00 Å [cuboctahedron]", "Si2": "2 Fe at 2.42 Å, 2 Al at 2.54 Å, 2 Y at 3.02 Å and 4 Mg at 3.13 Å"}, "shortest_distances_of_other_pairs_Å": {"Si–Si": 3.22, "Y–Fe": 3.64, "Y–Y": 3.98, "Mg–Mg": 3.98, "Fe–Fe": 3.98}, "lowest_mixture_of_other_formulas": [{"formula": "YFe4Al8", "space_group": "I4/mmm", "share_of_atoms": 0.244, "formation_energy_eV_per_atom": -0.379, "structure_is_from": "the Materials Project"}, {"formula": "YAlSi", "space_group": "Cmcm", "share_of_atoms": 0.225, "formation_energy_eV_per_atom": -0.667, "structure_is_from": "the Materials Project"}, {"formula": "YFe3Al9", "space_group": "C2/m", "share_of_atoms": 0.217, "formation_energy_eV_per_atom": -0.344, "structure_is_from": "the Materials Project"}, {"formula": "Mg2Si", "space_group": "Fm-3m", "share_of_atoms": 0.2, "formation_energy_eV_per_atom": -0.204, "structure_is_from": "the Materials Project"}, {"formula": "Y2MgSi2", "space_group": "P4/mbm", "share_of_atoms": 0.115, "formation_energy_eV_per_atom": -0.786, "structure_is_from": "the Materials Project"}], "energy_above_that_mixture_meV_per_atom": 126}, "measured": ["Measured: volume 17.44 Å³/atom (296 K, diffraction)."], "notes_on_the_results": {"notes": ["The formation energy is relative to hcp Y (ferromagnetic in r²SCAN, unlike the real metal; the moments lower that metal by about 40 meV per Y atom), hcp Mg, ferromagnetic bcc Fe, fcc Al and diamond Si.", "The relaxed crystal is itself among the listed phases, one from the Materials Project, and the Materials Project or the COD lists a sample in its space group."]}, "run_times": {"relaxation_and_ground_state": ["The learned potential PET-OMat, first guess at the structure, which DFT may not use (32 atoms): 12 s on 4 vCPUs (AMD EPYC).", "r²SCAN single point, 2 runs (32 atoms, 16 k-points, spin-polarised): 38 to 45 s each on 4 vCPUs (Intel Xeon).", "r²SCAN single point, 9 runs: from 13 s (32 atoms, 81 k-points, light settings) to 1.9 min (64 atoms, 90 k-points, spin-polarised) on 16 vCPUs (Intel Xeon), summing to 5.6 min.", "r²SCAN relaxation, 7 runs (spin-polarised): from 46 s (32 atoms, 80 k-points, 5 steps) to 85 s (32 atoms, 81 k-points, 7 steps) on 16 vCPUs (Intel Xeon), summing to 7.4 min.", "r²SCAN single point with band energies (64 atoms, 90 k-points, bands at 43 k-points, spin-polarised): 4.0 min on 16 vCPUs (Intel Xeon).", "Together these used 4.6 vCPU-hours."]}}